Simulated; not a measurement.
{"formula": "Ba2AgAu7", "space_group": "P-4m2", "property": "optical response and colour of a metal", "method": {"name": "r²SCAN", "program": "dft", "known_error": "In our tests on 21 metals, its reflectance near 633 nm missed the measured one by 4 percentage points in the median, but by 19 to 28 in copper, TiN and AuAl₂, and in an earlier test by 38 in VN."}, "notes": ["The spectrum is that of independent particles, without local fields or spin–orbit coupling. The free electrons' damping isn't calculated, but taken as 0.1 eV. The transitions between bands are smeared by 0.1 eV, and their lifetimes, which would smooth peaks and dips, are left out.", "A reflectance is a flat surface's at normal incidence, and the colour is that of its mirror reflection in daylight. They and ε are means over polarisations. The film is free-standing and has that mean ε, and the sunlight is AM1.5G. The sphere is far smaller than the wavelength, and a value for a range is a mean over photon energy.", "r²SCAN puts the filled d bands of Au too high, so any transitions from them begin too low, in a true metal by some tenths of an eV.", "The lowest plasmon is taken as the first energy at which ε₁ rises through zero with an ε₂ under 2, or under 5 if that zero is sharp."], "structure": {"cell": {"a": 4.549, "c": 11.753}, "sites": [["Ba", "2g", 0, 0.5, 0.2547], ["Ag", "1a", 0, 0, 0], ["Au", "1b", 0.5, 0.5, 0], ["Au", "1c", 0.5, 0.5, 0.5], ["Au", "1d", 0, 0, 0.5], ["Au", "2g", 0, 0.5, 0.6375], ["Au", "2g", 0, 0.5, 0.8637]], "relaxed_in": "r²SCAN", "starting_structure": "a calculated one from the Alexandria database"}, "values": {"unscreened_plasma_energy_of_free_electrons_eV": 3.7, "least_unscreened_plasma_energy_over_polarisations_eV": 2.74, "polarisation_of_plasmon_and_onset": "across c", "lowest_plasmon_eV": null, "interband_onset_eV": null, "reflectance_percent": {"450 nm": 37, "550 nm": 52, "633 nm": 53, "650 nm": 56}, "permittivity_at_633_nm": {"ε1": -5.6, "ε2": 9.5}, "interband_ε2": {"0.5 eV": 26, "0.75 eV": 28, "1 eV": 46, "1.25 eV": 34, "1.5 eV": 21, "2 eV": 9.1, "3 eV": 9.5, "5 eV": 5.2}, "plasmonic_quality_−ε1/ε2_at_633_nm": 0.59, "colour_CIELAB": {"L*": 76, "a*": -2, "b*": 13, "C*": 13}, "sunlight_absorbed_by_an_opaque_piece_percent": 42, "daylight_through_a_10_nm_film_percent": 43, "width_of_hyperbolic_range_eV": 0.0, "absorption_of_a_small_sphere_in_water_um2_per_um3": {"400 to 700 nm": 27, "700 to 1350 nm": 6.1}, "mean_interband_ε2_from_800_to_2500_nm": 32}, "ground_state": {"method": "r²SCAN", "program": "dft", "energy_above_hull_meV_per_atom": 44, "magnetic_order": "none"}, "notes_on_the_results": {"notes": ["The free electrons' plasma energy is 3.70 eV (4.1 across c and 2.7 along c). The plasmon is given for light polarised across c, where the crystal conducts best. That polarisation's ε₁ first rises through zero at 2.03 eV, but with an ε₂ of 8.7 that is too damped to count as a plasmon. That polarisation has no plasmon up to 21 eV.", "Up to 8 eV, the mean ε₂ of the transitions between bands has local peaks of 48 at 1.0 eV and 9.4 at 3.1 eV. For light polarised across c, the ε₂ of the transitions between bands is already over 1 at 0.3 eV, the lowest energy that is looked at, so no onset is given.", "At 633 nm, by axis, ε is −1.5 + 8.4i across c and −14 + 12i along c. Depending on the polarisation, it reflects 44% across c and 73% along c, a contrast of 29 points.", "The absorption of a small sphere of it in water has no strong, clear peak between 0.5 and 5 eV, but rises to 79 μm² per μm³ by 5 eV. The sphere's plasmon needs ε₁ near −3.5 and a small ε₂.", "From 3.16 eV to 4.67 eV, ε₁ is negative for one polarisation and positive for another, and that is the widest of several such stretches. But to count as hyperbolic it has to be larger in size than ε₂ in both, and no such range is 0.05 eV wide. Within that stretch it comes nearest at 4.40 eV, where ε is −1.3 + 5.7i across c and 2.8 + 7.3i along c."]}, "run_times": {"this_property": ["r²SCAN single point with independent-particle optics (10 atoms, 256 k-points, 128-point k-mesh for the optics, 166 bands, k·p interpolation between the k-points): 2.8 min on 4 vCPUs (AMD EPYC)."]}}